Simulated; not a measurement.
{"formula": "LaAg2Sn", "space_group": "P6_3/mmc", "property": "orbital make-up of the electronic states", "method": {"name": "r²SCAN, with Löwdin's projections of the states", "program": "our DFT code", "known_error": "In our tests on 61 crystals, our DFT code and VASP agreed within 0.05 eV on a centre and 1 point on a share nine times in ten, but another choice of orbitals often changes a share by 10 to 60% of itself, and typically moves a centre by 0.1 eV, or by 0.3 for an early metal's d and 0.7 for a metal's p."}, "notes": ["Our DFT code projects the states on free atoms' orbitals, made orthogonal by Löwdin's method, and our own script averages over energy, so counts and shares are approximate.", "A shell's centre is the mean energy of the middle 80% of its filled states, over all its element's atoms, and its marks are the means around their 10% and 90% points. Its count includes its share of the bonds, so a formally empty shell has one too.", "Energies are from the Fermi level, and states are counted down to −12 eV, or −17 for La 5d, Sn 5s and Sn 5p. A shell may have gaps between its marks, so its centre is a mean and needn't be a level. Weight in a distant band can pull a mark far out, and the centre too.", "Densities of states are of both spins, and are converged to about 5%, except beside narrow peaks and in dips. Those at the Fermi level are averaged over about 0.1 eV, so beside a steep edge they take in its tail.", "The rest of the states lies in shells that aren't named, such as most elements' outer s, or in no orbital, as between the atoms. Most metals' empty p shells aren't projected on, so their neighbours' counts and shares take in part of that weight.", "The d shell of La is wide enough to take in part of the neighbours' states, so its weight in the filled states and at the Fermi level can be too high.", "The f shell of La is empty in the free atom, so its count is mixed in from other states, and its weight in the filled states and at the Fermi level depends much on the projection.", "These states are calculated without spin–orbit coupling, which would split Sn 5p."], "values": {"filled_shells": {"La 5d": {"electrons_per_atom": 2.3, "centre_eV": -2.05, "lower_mark_eV": -6.1, "upper_mark_eV": -0.2}, "La 4f": {"electrons_per_atom": 0.2, "centre_eV": -1.9, "lower_mark_eV": -5.3, "upper_mark_eV": -0.1}, "Ag 4d": {"electrons_per_atom": 9.7, "centre_eV": -4.99, "lower_mark_eV": -5.6, "upper_mark_eV": -4.2}, "Sn 5s": {"electrons_per_atom": 1.5, "centre_eV": -7.31, "lower_mark_eV": -8.3, "upper_mark_eV": -2.9}, "Sn 5p": {"electrons_per_atom": 3.2, "centre_eV": -2.06, "lower_mark_eV": -5.4, "upper_mark_eV": -0.3}}, "states_at_the_fermi_level_per_eV_per_atom": 0.81, "mean_states_per_eV_per_atom_in_ranges_from_the_fermi_level": {"−1.5 to 0 eV": 0.6, "−0.3 to 0 eV": 0.72, "0 to 0.3 eV": 0.49, "0 to 1.5 eV": 0.28}, "shares_at_the_fermi_level_percent": {"La 5d": 47, "Sn 5p": 26, "Ag 4d": 5, "La 4f": 4, "Sn 5s": 1, "the rest": 17}, "states_at_the_fermi_level_per_eV_per_atom_of_its_element": {"La 5d": 1.52, "La 4f": 0.12, "Ag 4d": 0.086, "Sn 5s": 0.024, "Sn 5p": 0.85}}, "structure": {"cell": {"a": 4.814, "c": 9.629}, "sites": [["La", "2c", "1/3", "2/3", 0.25], ["Ag", "4f", "1/3", "2/3", 0.5942], ["Sn", "2a", 0, 0, 0]], "relaxed_in": "r²SCAN", "starting_structure": "a calculated one from the Alexandria database"}, "ground_state": {"method": "r²SCAN", "program": "our DFT code", "energy_above_hull_meV_per_atom": 107, "magnetic_order": "none"}, "notes_on_the_results": {"notes": ["Within 1.5 eV of the Fermi level the density of states, per eV and atom and averaged over about 0.1 eV, is highest (0.81) at −0.05 eV. It stays above half of that from −1.58 to +0.18 eV, which reaches beyond those 1.5 eV. Within 1.5 eV of the Fermi level it is lowest (0.12) at +0.80 eV."]}, "run_times": {"this_property": ["Our DFT code, r²SCAN single point with density of states (8 atoms, 324 k-points, 1,792-point k-mesh for the density of states): 48 s on 4 vCPUs (Intel Xeon)."]}}